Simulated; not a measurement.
{"formula": "ScPd2Ga2", "space_group": "Pmmn", "property": "electric field gradients and quadrupole couplings", "method": {"name": "r²SCAN", "program": "our DFT code", "known_error": "In our tests on 74 crystals, 83 quadrupole couplings of various elements lay typically 10% from the measured ones, and within 25% four times in five, though small ones can be far off."}, "notes": ["The gradients are for atoms at rest. Vzz is the tensor's principal value of largest size. A coupling is the size of eQVzz/h, for the isotope's tabulated quadrupole moment Q (Stone, IAEA, INDC(NDS)-0833, 2021). A site's number counts its element's sites in the structure's order."], "caution": "Some of these results are doubtful; see the notes after them.", "values": {"sites": {"Sc": {"Vzz_1e21_V_per_m2": -1.69, "asymmetry": 0.74, "isotope": "45Sc", "quadrupole_coupling_size_MHz": 9.0, "highest_NQR_line_MHz": 1.82}, "Pd1": {"Vzz_1e21_V_per_m2": 6.35, "asymmetry": 0.33, "isotope": "105Pd", "quadrupole_coupling_size_MHz": 101, "highest_NQR_line_MHz": 29.7}, "Pd2": {"Vzz_1e21_V_per_m2": -3.63, "asymmetry": 0.72, "isotope": "105Pd", "quadrupole_coupling_size_MHz": 58.0, "highest_NQR_line_MHz": 16.1}, "Ga1": {"Vzz_1e21_V_per_m2": 10.3, "asymmetry": 0.19, "Vzz_axis": "along a", "isotope": "69Ga", "quadrupole_coupling_size_MHz": 42.6, "highest_NQR_line_MHz": 21.4}, "Ga2": {"Vzz_1e21_V_per_m2": 6.98, "asymmetry": 0.67, "Vzz_axis": "along a", "isotope": "69Ga", "quadrupole_coupling_size_MHz": 28.9, "highest_NQR_line_MHz": 15.5}}}, "structure": {"origin_choice": 2, "cell": {"a": 3.335, "b": 4.33, "c": 11.546}, "sites": [["Sc", "2a", 0.25, 0.25, 0.2488], ["Pd", "2a", 0.25, 0.25, 0.6468], ["Pd", "2b", 0.25, 0.75, 0.9697], ["Ga", "2a", 0.25, 0.25, 0.8614], ["Ga", "2b", 0.25, 0.75, 0.5249]], "relaxed_in": "r²SCAN", "starting_structure": "a calculated one from the Alexandria database"}, "ground_state": {"method": "r²SCAN", "program": "our DFT code", "energy_above_hull_meV_per_atom": 87, "magnetic_order": "none"}, "notes_on_the_results": {"notes": ["By Löwdin's projections, Ga1's p orbital along the axis of Vzz holds 0.67 electrons, and the two across it 0.89 each on average; Ga2's p orbital along the axis of Vzz holds 0.62 electrons, and the two across it 0.83 each on average. These counts move charge from anions to cations, so they compare only between sites with like neighbours, and to about 0.03 electron. In our tests such counts followed large changes of a gradient, but not always those of about 10%.", "The gradient at Pd1 and Pd2 is what is left of large parts that cancel. In our repeats of gradients over 0.3 × 10²¹ V/m² that passed our other checks, our DFT code's and VASP's sizes differed by over a quarter at 3 of 36 sites of Pd and 12 of 55 of Pt.", "At Sc, Pd1 and Pd2, a coarser mesh of k-points may change the gradient by up to a quarter, or by 0.04 × 10²¹ V/m² where it is small."]}, "run_times": {"this_property": ["Our DFT code, r²SCAN single point with electric field gradients, 2 runs (10 atoms): 37 s (1,144 k-points) and 54 s (2,304 k-points) on 16 vCPUs (Intel Xeon).", "Our DFT code, r²SCAN single point (10 atoms, 480 k-points): 62 s on 4 vCPUs (Intel Xeon).", "Together these used 28 vCPU-minutes."]}}